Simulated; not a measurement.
{"formula": "Co3NiPt4", "space_group": "I4/mmm", "property": "electric field gradients and quadrupole couplings", "method": {"name": "r²SCAN", "program": "our DFT code", "known_error": "These runs use our DFT code's usual PAW data, as the ground state did."}, "notes": ["The gradients are for atoms at rest. Vzz is the tensor's principal value of largest size. A coupling is the size of eQVzz/h, for the isotope's tabulated quadrupole moment Q (Stone, IAEA, INDC(NDS)-0833, 2021). A site's number counts its element's sites in the structure's order.", "Spin–orbit coupling is left out, which can move the gradients at and beside Pt. In our tests it moved some heavy elements' by next to nothing, and Bi's in Bi₂Se₃ by over half.", "We haven't compared a gradient at Pt with measurement, so the known error doesn't cover it.", "The gradients are those of the magnetic state, whose order, uneven filling of the orbitals or slight distortion can give a site a gradient or an asymmetry that the structure's symmetry forbids. Where it makes a site's atoms differ, the largest is given. An NQR line leaves out the hyperfine field of that order, which would split it.", "The remaining notes are on the crystal's structure and ground state.", "r²SCAN can give a metal moments that are too large, or that the real one lacks, and can choose the wrong order."], "caution": "Some of these results are doubtful; see the notes after them.", "structure": {"cell": {"a": 3.811, "c": 14.669}, "sites": [["Co", "2a", 0, 0, 0], ["Co", "4e", 0, 0, 0.2512], ["Ni", "2b", 0, 0, 0.5], ["Pt", "8g", 0, 0.5, 0.1249]], "relaxed_in": "r²SCAN", "starting_structure": "a calculated one from the Alexandria database"}, "values": {"sites": {"Co1": {"Vzz_1e21_V_per_m2": -3.47, "asymmetry": 0.0, "isotope": "59Co", "quadrupole_coupling_size_MHz": 35.2, "highest_NQR_line_MHz": 7.55}, "Co2": {"Vzz_1e21_V_per_m2": -4.96, "asymmetry": 0.0, "isotope": "59Co", "quadrupole_coupling_size_MHz": 50.4, "highest_NQR_line_MHz": 10.8}, "Ni": {"Vzz_1e21_V_per_m2": 2.8, "asymmetry": 0.0, "isotope": "61Ni", "quadrupole_coupling_size_MHz": 11.0, "highest_NQR_line_MHz": 5.49}, "Pt": {"Vzz_1e21_V_per_m2": 8.55, "asymmetry": 0.17, "Vzz_axis": "along c"}}}, "ground_state": {"method": "r²SCAN", "program": "our DFT code", "energy_above_hull_meV_per_atom": 0, "magnetic_order": "ferromagnetic"}, "notes_on_the_results": {"notes": ["By Löwdin's projections in our DFT code, Pt's d orbitals hold 9.03 electrons, and dxy + dx²−y² − (dxz + dyz)/2 − dz² is −0.08, with z along the axis of Vzz. These counts move charge from anions to cations, so they compare only between sites with like neighbours, and to about 0.03 electron. A positive imbalance makes Vzz more positive, but uneven p orbitals, which aren't counted, often outweigh it.", "The gradient at Pt is what is left of large parts that cancel.", "The gradient at Ni is less sure than the known error says. In our repeats of gradients over 0.3 × 10²¹ V/m² that passed our other checks, our DFT code's and VASP's sizes differed by over a quarter at 17 of 48 sites of Ni, against 4% of the sites of most other elements.", "At Co1, Co2 and Ni, a coarser mesh of k-points may change the gradient by up to a quarter, or by 0.04 × 10²¹ V/m² where it is small."]}, "run_times": {"this_property": ["Our DFT code, r²SCAN single point with electric field gradients, 2 runs (8 atoms, 3,888 k-points, spin-polarised): 7.6 to 9.8 min each on 4 vCPUs (Intel Xeon).", "Our DFT code, r²SCAN single point with electric field gradients (8 atoms, 3,888 k-points, spin-polarised): 3.9 min on 16 vCPUs (Intel Xeon).", "Our DFT code, r²SCAN search for the lowest filling of the orbitals with electric field gradients (8 atoms, 3,888 k-points, spin-polarised): 2.9 min on 16 vCPUs (Intel Xeon).", "Our DFT code, r²SCAN single point with electric field gradients on a coarser k-mesh as a check, 3 runs (8 atoms, 1,728 k-points, spin-polarised): 77 s to 3.1 min each on 4 vCPUs (Intel Xeon), summing to 6.1 min.", "Our DFT code, r²SCAN search for the lowest filling of the orbitals with electric field gradients on a coarser k-mesh as a check (8 atoms, 1,728 k-points, spin-polarised): 5.7 min on 4 vCPUs (Intel Xeon).", "Our DFT code, r²SCAN single point (8 atoms, 800 k-points, spin-polarised): 90 s on 4 vCPUs (AMD EPYC).", "Together these used 3.9 vCPU-hours."]}}